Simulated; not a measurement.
{"material": "amorphous B₁O₀.₆N₀.₆ on monolayer WS₂", "family": "amorphous insulators on monolayer channels", "design": {"channel": "WS2", "host": "B", "guest": null, "share": 0.3, "nitrogen": 0.5}, "what": "one periodic stack of amorphous B₁O₀.₆N₀.₆ and monolayer WS₂, with two interfaces", "formula": "W12B74H8N46O46S24", "method": "A stack is periodic, with one perfect trigonal prismatic sheet of 12 formula units between the two faces of a film of the insulator. The film was melted and quenched alone by the learned potential PET-MAD, with every mass set to 25 u, and four hydrogens on each face, which extra anions balance (two H₂O in an oxide). Restraints kept it within 21 Å, the anions apart, and each hydrogen on an anion near its face. That potential, with D3's dispersion, laid the sheet on the film and set the stack's height. Then r²SCAN+rVV10 relaxed its atoms for up to about eight steps at Γ, and r²SCAN at one other k-point lined up the sheet and the film's middle by the potentials at their atoms. The insulator's edges are medians over 6 cells of the glass alone, which PET-MAD quenched and r²SCAN relaxed. They are from PBE0 with 1/ε∞ of exact exchange, in one snapshot of PET-MAD's zero-point and 300 K vibrations. The sheet is cut from the 2H crystal, as r²SCAN+rVV10 relaxes that. Its edges are the free sheet's in HSE06, each moved as spin–orbit coupling moves r²SCAN's. The code is our DFT code, but for the crystal, the spin–orbit shifts and the glass's ε∞, which are VASP's.", "check_against_measurements": {"summary": "This method failed its check, against 20 barriers for holes by photoemission on MoS₂ and WS₂ of one or more layers. A change of insulator was 1.31 eV off (root mean square), where 0.5 was allowed and predicting no change gives 1.28. The values were 1.0 eV off, and the worst, one each of TiO₂ and ZnO, 2.5 eV. Three changes of channel on silica were 0.95 eV off, against 0.57. Six conduction edges by internal photoemission were from 0.4 eV too low to 1.4 eV too high. These figures are from before hydrogen was tethered to the anions in the melt. The channel's gap, which the barrier for electrons subtracts, is unchecked, as are the density, the permittivity and the bonds.", "properties": {}}, "caveats": ["The barriers rest on the dipoles of the film's faces, which the potential and the assumed amount of hydrogen set, and the standard errors leave that out. The potential feels no long-range field, and nothing keeps a film unpolarised. So a stack's barriers are for the film's middle, between faces whose own can differ by 2 eV. An insulator that is grown on a sheet may meet it quite differently, and its screening of the sheet's gap isn't included.", "A stack has a gap if r²SCAN gives it over 0.3 eV at its one k-point. The others are averaged in, and the mean is unsound if they are the majority.", "By our own rule, a cell is partly crystallised if its cations' strongest Bragg peak is over half a perfect crystal's. Glassy ones have 0.15 to 0.4 of it, and some lie between.", "The hybrid's gaps of these glasses can miss those of real films by about 2 eV either way. Silica's is 9.9 eV against a measured 8.9 (Afanas'ev and Stesmans, 2000).", "The quick quench leaves defects in some films, such as molecules of water, or silicon with under four anions."], "this_stack": {"electron_barrier_ev": 1.844, "hole_barrier_ev": 2.965, "r2scan_gap_at_one_k_point_ev": 2.097}, "mean_of_all_stacks": {"electron_barrier_ev": 2.355, "hole_barrier_ev": 2.454, "percent_with_a_gap": 62.5}, "partly_crystallised": false, "strongest_bragg_peak_of_the_cations": 0.203, "closest_pair_across_without_hydrogen": {"atoms": "S–B", "angstrom": 2.94}, "hydrogens_on_no_anion": 0, "oxygens_with_two_or_more_hydrogens": 0, "quench_ps": 14.1, "structure_from_learned_potential": {"lattice_angstrom": [[10.97, 0.0, 0.0], [-5.485, 9.5, 0.0], [0.0, 0.0, 27.76]], "sites_fractional": [["W", 0.1864, 0.6831, 0.0536], ["S", 0.8534, 0.3509, 0.9959], ["S", 0.8539, 0.3504, 0.1088], ["W", 0.354, 0.0168, 0.0534], ["S", 0.0213, 0.6844, 0.9969], ["S", 0.0199, 0.684, 0.1096], ["W", 0.1869, 0.184, 0.0527], ["S", 0.8531, 0.8495, 0.9964], ["S", 0.8535, 0.8515, 0.1091], ["W", 0.3538, 0.5171, 0.0533], ["S", 0.0204, 0.1838, 0.996], ["S", 0.0199, 0.1843, 0.1083], ["W", 0.5199, 0.8496, 0.0533], ["S", 0.1879, 0.5182, 0.9966], ["S", 0.1864, 0.5159, 0.1096], ["W", 0.5211, 0.3501, 0.0529], ["S", 0.1878, 0.0173, 0.9971], ["S", 0.1868, 0.0177, 0.109], ["W", 0.6866, 0.6831, 0.0531], ["S", 0.3545, 0.3512, 0.9968], ["S", 0.3541, 0.3496, 0.1092], ["W", 0.8539, 0.0172, 0.0522], ["S", 0.5198, 0.6837, 0.9971], ["S", 0.5206, 0.6836, 0.1098], ["W", 0.6873, 0.1841, 0.0524], ["S", 0.3526, 0.849, 0.9976], ["S", 0.3539, 0.8507, 0.11], ["W", 0.8539, 0.5172, 0.0528], ["S", 0.5196, 0.1825, 0.9966], ["S", 0.5217, 0.1842, 0.109], ["W", 0.02, 0.8501, 0.053], ["S", 0.6869, 0.5169, 0.9964], ["S", 0.6871, 0.5166, 0.1093], ["W", 0.0202, 0.3507, 0.0523], ["S", 0.6855, 0.0158, 0.9963], ["S", 0.6885, 0.0177, 0.1084], ["B", 0.3526, 0.7975, 0.6309], ["N", 0.4416, 0.7113, 0.2453], ["N", 0.3605, 0.0662, 0.7276], ["O", 0.5452, 0.0222, 0.7016], ["O", 0.1962, 0.9773, 0.4728], ["N", 0.8422, 0.8582, 0.7736], ["O", 0.5639, 0.9986, 0.211], ["N", 0.1853, 0.9251, 0.8862], ["B", 0.0625, 0.7989, 0.233], ["B", 0.6852, 0.0947, 0.2133], ["B", 0.4216, 0.1437, 0.2461], ["O", 0.9334, 0.7908, 0.5592], ["B", 0.6605, 0.4076, 0.8082], ["N", 0.0552, 0.4488, 0.3753], ["B", 0.653, 0.5883, 0.8664], ["B", 0.4579, 0.4426, 0.5922], ["N", 0.5853, 0.3462, 0.5152], ["O", 0.2986, 0.2626, 0.2909], ["O", 0.241, 0.4916, 0.2718], ["B", 0.9126, 0.8267, 0.5133], ["N", 0.4562, 0.607, 0.714], ["O", 0.4363, 0.1457, 0.4635], ["B", 0.3808, 0.5707, 0.2607], ["B", 0.1374, 0.1767, 0.6208], ["O", 0.0111, 0.1453, 0.3653], ["B", 0.0089, 0.0824, 0.4084], ["N", 0.7629, 0.3982, 0.5901], ["O", 0.9916, 0.9659, 0.5016], ["O", 0.8556, 0.9108, 0.6082], ["B", 0.7865, 0.9105, 0.6486], ["O", 0.1859, 0.8204, 0.2528], ["N", 0.5869, 0.8466, 0.8837], ["N", 0.36, 0.7475, 0.8365], ["B", 0.262, 0.8301, 0.3842], ["N", 0.5738, 0.55, 0.4678], ["O", 0.8955, 0.9525, 0.4192], ["B", 0.9753, 0.3497, 0.403], ["B", 0.2896, 0.3889, 0.5137], ["B", 0.8295, 0.5549, 0.2305], ["O", 0.5213, 0.3323, 0.7115], ["N", 0.146, 0.513, 0.8602], ["O", 0.1482, 0.3397, 0.7301], ["O", 0.9107, 0.1306, 0.2906], ["B", 0.0477, 0.3688, 0.8468], ["O", 0.1698, 0.1579, 0.5806], ["N", 0.314, 0.3891, 0.4621], ["N", 0.2811, 0.5233, 0.7888], ["N", 0.0646, 0.8896, 0.635], ["O", 0.5505, 0.2647, 0.8195], ["O", 0.9659, 0.0754, 0.2139], ["B", 0.6316, 0.9667, 0.6993], ["O", 0.973, 0.3898, 0.5612], ["B", 0.4177, 0.0145, 0.5783], ["B", 0.165, 0.3826, 0.7768], ["N", 0.0019, 0.8577, 0.8199], ["B", 0.0386, 0.8314, 0.6866], ["B", 0.3216, 0.0166, 0.4505], ["B", 0.7109, 0.6632, 0.4491], ["N", 0.7249, 0.4691, 0.7663], ["B", 0.3792, 0.5769, 0.7517], ["B", 0.5283, 0.4433, 0.5065], ["N", 0.3964, 0.4988, 0.6251], ["B", 0.6122, 0.9665, 0.6091], ["B", 0.1292, 0.5154, 0.2733], ["O", 0.3638, 0.0776, 0.2045], ["O", 0.3378, 0.9342, 0.4184], ["B", 0.1119, 0.4267, 0.5565], ["N", 0.1259, 0.1435, 0.44], ["B", 0.6417, 0.3816, 0.5639], ["B", 0.2679, 0.5993, 0.8318], ["O", 0.8242, 0.8551, 0.2491], ["O", 0.2897, 0.9948, 0.5875], ["O", 0.5354, 0.5959, 0.8838], ["N", 0.8238, 0.1957, 0.2212], ["B", 0.5065, 0.1982, 0.5052], ["N", 0.0223, 0.4265, 0.2395], ["O", 0.6795, 0.9303, 0.7386], ["B", 0.1251, 0.8669, 0.8396], ["B", 0.1933, 0.7667, 0.2982], ["O", 0.2463, 0.0834, 0.3477], ["N", 0.2519, 0.8698, 0.336], ["B", 0.9487, 0.9467, 0.2272], ["B", 0.6913, 0.432, 0.6294], ["O", 0.681, 0.0861, 0.4867], ["N", 0.7476, 0.4779, 0.6758], ["O", 0.9289, 0.3449, 0.8718], ["N", 0.5137, 0.0955, 0.5412], ["B", 0.1091, 0.0338, 0.4741], ["N", 0.9798, 0.5221, 0.6361], ["B", 0.321, 0.8267, 0.8033], ["B", 0.9046, 0.1327, 0.2421], ["B", 0.4331, 0.6045, 0.6646], ["B", 0.7869, 0.8172, 0.2962], ["B", 0.0101, 0.4943, 0.8775], ["B", 0.3246, 0.572, 0.6077], ["B", 0.3022, 0.0143, 0.323], ["O", 0.8133, 0.8623, 0.6898], ["O", 0.0989, 0.204, 0.662], ["N", 0.8484, 0.9125, 0.3355], ["N", 0.4168, 0.4293, 0.5407], ["N", 0.0781, 0.9226, 0.7281], ["O", 0.964, 0.5834, 0.8865], ["B", 0.0842, 0.6607, 0.6516], ["B", 0.7877, 0.169, 0.4607], ["N", 0.8857, 0.2469, 0.4324], ["B", 0.4341, 0.9906, 0.7326], ["B", 0.4176, 0.3552, 0.2654], ["O", 0.204, 0.692, 0.3944], ["B", 0.824, 0.8558, 0.3844], ["O", 0.4019, 0.8806, 0.7628], ["B", 0.6235, 0.0638, 0.5318], ["B", 0.8966, 0.5518, 0.6722], ["B", 0.4416, 0.5131, 0.445], ["B", 0.1719, 0.2467, 0.706], ["N", 0.307, 0.3147, 0.3779], ["N", 0.4417, 0.9605, 0.8889], ["B", 0.2459, 0.2801, 0.4265], ["N", 0.2175, 0.7809, 0.6327], ["N", 0.14, 0.6221, 0.3083], ["B", 0.6168, 0.5821, 0.2658], ["N", 0.0082, 0.6874, 0.6898], ["O", 0.4285, 0.2574, 0.8935], ["B", 0.2824, 0.2205, 0.3381], ["B", 0.6563, 0.6231, 0.355], ["N", 0.6588, 0.4651, 0.8585], ["B", 0.3221, 0.9545, 0.8923], ["N", 0.2566, 0.1923, 0.7229], ["B", 0.925, 0.0632, 0.3294], ["B", 0.9534, 0.8669, 0.6009], ["B", 0.8528, 0.8161, 0.8233], ["B", 0.6419, 0.3929, 0.2333], ["O", 0.6712, 0.0063, 0.5651], ["B", 0.1897, 0.8917, 0.6175], ["B", 0.5363, 0.3215, 0.862], ["O", 0.0521, 0.9145, 0.2201], ["N", 0.679, 0.9538, 0.6504], ["B", 0.9849, 0.881, 0.7694], ["N", 0.7822, 0.4044, 0.2283], ["B", 0.6215, 0.7408, 0.8751], ["O", 0.8177, 0.7261, 0.4826], ["N", 0.6843, 0.6778, 0.3067], ["B", 0.8719, 0.3459, 0.2305], ["B", 0.9096, 0.4363, 0.5941], ["N", 0.5017, 0.2973, 0.2455], ["B", 0.7714, 0.8791, 0.7355], ["B", 0.2179, 0.0448, 0.7282], ["B", 0.6664, 0.4286, 0.7215], ["O", 0.4029, 0.0755, 0.2889], ["O", 0.2059, 0.8407, 0.808], ["B", 0.1345, 0.5864, 0.3597], ["O", 0.554, 0.4799, 0.3564], ["B", 0.4278, 0.4536, 0.3747], ["N", 0.7306, 0.7088, 0.3973], ["O", 0.156, 0.3586, 0.527], ["O", 0.4317, 0.564, 0.4008], ["O", 0.0646, 0.2982, 0.8095], ["N", 0.6944, 0.545, 0.2345], ["B", 0.4606, 0.8484, 0.8717], ["N", 0.5708, 0.4154, 0.6017], ["N", 0.465, 0.5023, 0.2625], ["N", 0.3957, 0.6981, 0.6373], ["O", 0.4636, 0.9351, 0.6097], ["N", 0.7478, 0.7405, 0.8582], ["B", 0.4027, 0.2167, 0.7207], ["O", 0.212, 0.5436, 0.5809], ["O", 0.9597, 0.664, 0.2275], ["H", 0.3889, 0.7634, 0.2407], ["H", 0.5383, 0.7656, 0.231], ["H", 0.3202, 0.977, 0.2082], ["H", 0.0672, 0.3776, 0.2221], ["H", 0.8613, 0.5386, 0.8846], ["H", 0.4292, 0.3172, 0.9192], ["H", 0.1333, 0.9505, 0.9104], ["H", 0.662, 0.9383, 0.8981]]}, "structure_after_r2scan": {"lattice_angstrom": [[10.97, 0.0, 0.0], [-5.485, 9.5, 0.0], [0.0, 0.0, 27.76]], "sites_fractional": [["W", 0.2705, 0.7444, 0.0509], ["S", 0.9381, 0.412, 0.9943], ["S", 0.9374, 0.4112, 0.1073], ["W", 0.4376, 0.0779, 0.051], ["S", 0.1044, 0.7449, 0.9943], ["S", 0.1042, 0.7448, 0.1075], ["W", 0.2704, 0.2444, 0.0513], ["S", 0.9374, 0.9108, 0.994], ["S", 0.9367, 0.9112, 0.1068], ["W", 0.4376, 0.5787, 0.0513], ["S", 0.105, 0.2452, 0.9941], ["S", 0.1034, 0.2445, 0.1075], ["W", 0.6038, 0.9108, 0.0508], ["S", 0.2714, 0.5784, 0.9943], ["S", 0.2704, 0.578, 0.1077], ["W", 0.6044, 0.4109, 0.0511], ["S", 0.2709, 0.078, 0.9949], ["S", 0.2707, 0.0777, 0.1078], ["W", 0.7702, 0.7442, 0.0507], ["S", 0.4375, 0.4119, 0.9953], ["S", 0.4376, 0.4114, 0.1078], ["W", 0.9379, 0.0783, 0.0504], ["S", 0.6038, 0.7444, 0.9945], ["S", 0.6045, 0.7451, 0.1078], ["W", 0.7707, 0.245, 0.0505], ["S", 0.4372, 0.9108, 0.9946], ["S", 0.4369, 0.9108, 0.1072], ["W", 0.9376, 0.5783, 0.0509], ["S", 0.6038, 0.2445, 0.9941], ["S", 0.6047, 0.2443, 0.1075], ["W", 0.1041, 0.9112, 0.051], ["S", 0.7704, 0.5775, 0.9942], ["S", 0.7709, 0.578, 0.1074], ["W", 0.1045, 0.4115, 0.0508], ["S", 0.7704, 0.0777, 0.9939], ["S", 0.7713, 0.0783, 0.1063], ["B", 0.3237, 0.7776, 0.6303], ["N", 0.4331, 0.6966, 0.2584], ["N", 0.3355, 0.0547, 0.7256], ["O", 0.5169, 0.0049, 0.6993], ["O", 0.1733, 0.9527, 0.4733], ["N", 0.8187, 0.8493, 0.7737], ["O", 0.5941, 0.9333, 0.201], ["N", 0.1843, 0.9584, 0.881], ["B", 0.0523, 0.7759, 0.2272], ["B", 0.6899, 0.0538, 0.2084], ["B", 0.4368, 0.1278, 0.2504], ["O", 0.9062, 0.7681, 0.5608], ["B", 0.6371, 0.4164, 0.807], ["N", 0.0647, 0.427, 0.3741], ["B", 0.6323, 0.5943, 0.867], ["B", 0.426, 0.4228, 0.5934], ["N", 0.5543, 0.3292, 0.5156], ["O", 0.2868, 0.2467, 0.2928], ["O", 0.2294, 0.467, 0.2724], ["B", 0.8868, 0.8033, 0.5147], ["N", 0.4409, 0.5962, 0.7141], ["O", 0.4097, 0.1284, 0.4623], ["B", 0.3717, 0.5507, 0.2662], ["B", 0.1109, 0.1641, 0.6239], ["O", 0.9886, 0.1278, 0.369], ["B", 0.9819, 0.0641, 0.4123], ["N", 0.7303, 0.3741, 0.591], ["O", 0.9697, 0.9416, 0.5029], ["O", 0.8256, 0.8888, 0.6079], ["B", 0.7564, 0.8896, 0.6484], ["O", 0.1676, 0.7924, 0.2513], ["N", 0.5714, 0.8554, 0.8824], ["N", 0.3411, 0.7488, 0.8362], ["B", 0.2368, 0.81, 0.3832], ["N", 0.5456, 0.5352, 0.4695], ["O", 0.8629, 0.9371, 0.4229], ["B", 0.9884, 0.344, 0.4073], ["B", 0.2609, 0.3699, 0.5145], ["B", 0.8205, 0.5345, 0.2273], ["O", 0.4931, 0.3248, 0.7127], ["N", 0.1349, 0.5123, 0.8614], ["O", 0.1347, 0.3383, 0.7305], ["O", 0.9199, 0.1129, 0.2899], ["B", 0.034, 0.3697, 0.847], ["O", 0.1511, 0.1481, 0.5847], ["N", 0.2863, 0.3685, 0.4629], ["N", 0.2681, 0.5218, 0.7895], ["N", 0.0387, 0.8731, 0.6351], ["O", 0.5314, 0.2719, 0.8178], ["O", 0.951, 0.0491, 0.2117], ["B", 0.6018, 0.9466, 0.6982], ["O", 0.9429, 0.3695, 0.5614], ["B", 0.388, 0.9936, 0.5764], ["B", 0.152, 0.3819, 0.7774], ["N", 0.9837, 0.8615, 0.8207], ["B", 0.011, 0.8155, 0.6869], ["B", 0.2978, 0.9975, 0.4494], ["B", 0.6835, 0.6448, 0.4507], ["N", 0.6982, 0.4808, 0.7649], ["B", 0.3665, 0.5736, 0.7523], ["B", 0.4996, 0.4279, 0.5079], ["N", 0.364, 0.4769, 0.6269], ["B", 0.5857, 0.9519, 0.6087], ["B", 0.1177, 0.491, 0.2738], ["O", 0.4603, 0.0744, 0.2097], ["O", 0.3139, 0.9176, 0.4161], ["B", 0.0824, 0.4065, 0.5572], ["N", 0.1034, 0.1199, 0.4421], ["B", 0.6089, 0.3589, 0.5645], ["B", 0.2559, 0.5991, 0.8326], ["O", 0.8317, 0.8329, 0.2526], ["O", 0.2584, 0.971, 0.585], ["O", 0.5144, 0.6027, 0.884], ["N", 0.8126, 0.1704, 0.2235], ["B", 0.478, 0.1822, 0.5044], ["N", 0.01, 0.4016, 0.2403], ["O", 0.653, 0.9162, 0.7381], ["B", 0.1121, 0.8782, 0.8389], ["B", 0.1687, 0.7407, 0.2973], ["O", 0.2082, 0.0565, 0.3461], ["N", 0.2146, 0.8434, 0.3355], ["B", 0.945, 0.9257, 0.2259], ["B", 0.6603, 0.4129, 0.6297], ["O", 0.6899, 0.1383, 0.4956], ["N", 0.718, 0.4656, 0.6754], ["O", 0.9147, 0.3483, 0.8713], ["N", 0.4849, 0.0803, 0.5408], ["B", 0.0865, 0.0094, 0.475], ["N", 0.9486, 0.5046, 0.6358], ["B", 0.2955, 0.8203, 0.802], ["B", 0.8992, 0.1109, 0.2422], ["B", 0.407, 0.5876, 0.6656], ["B", 0.7832, 0.7978, 0.2988], ["B", 0.0005, 0.4968, 0.8783], ["B", 0.2927, 0.5501, 0.6093], ["B", 0.2651, 0.9877, 0.322], ["O", 0.7854, 0.844, 0.6898], ["O", 0.0664, 0.1913, 0.6641], ["N", 0.8352, 0.8943, 0.3381], ["N", 0.3883, 0.4144, 0.5418], ["N", 0.0522, 0.908, 0.7278], ["O", 0.958, 0.5891, 0.888], ["B", 0.0552, 0.6432, 0.6511], ["B", 0.804, 0.1983, 0.4707], ["N", 0.9052, 0.2533, 0.4413], ["B", 0.4045, 0.9743, 0.7297], ["B", 0.4091, 0.3366, 0.2689], ["O", 0.1923, 0.6737, 0.3938], ["B", 0.801, 0.8397, 0.3871], ["O", 0.3646, 0.8594, 0.7583], ["B", 0.6113, 0.0747, 0.5355], ["B", 0.8669, 0.5378, 0.6716], ["B", 0.4136, 0.4933, 0.4457], ["B", 0.1468, 0.2377, 0.7069], ["N", 0.2896, 0.2897, 0.38], ["N", 0.4325, 0.9772, 0.8785], ["B", 0.2233, 0.2568, 0.4278], ["N", 0.1887, 0.7613, 0.6322], ["N", 0.1272, 0.5989, 0.3081], ["B", 0.6097, 0.5639, 0.2676], ["N", 0.9798, 0.6707, 0.6894], ["O", 0.416, 0.2573, 0.894], ["B", 0.2601, 0.1986, 0.3391], ["B", 0.637, 0.6047, 0.3567], ["N", 0.6378, 0.4712, 0.8579], ["B", 0.3217, 0.9861, 0.885], ["N", 0.2285, 0.1782, 0.7224], ["B", 0.9145, 0.045, 0.3314], ["B", 0.9261, 0.8481, 0.6017], ["B", 0.8345, 0.8178, 0.8242], ["B", 0.6346, 0.3744, 0.2358], ["O", 0.6548, 0.0093, 0.5672], ["B", 0.1608, 0.8718, 0.6165], ["B", 0.5199, 0.3258, 0.8612], ["O", 0.0471, 0.895, 0.2141], ["N", 0.6473, 0.9297, 0.6498], ["B", 0.9615, 0.872, 0.7696], ["N", 0.7721, 0.3825, 0.2273], ["B", 0.604, 0.7478, 0.8757], ["O", 0.7904, 0.7032, 0.4844], ["N", 0.6754, 0.6588, 0.3085], ["B", 0.8595, 0.3211, 0.231], ["B", 0.8787, 0.416, 0.5945], ["N", 0.4949, 0.2786, 0.2508], ["B", 0.7452, 0.8649, 0.7354], ["B", 0.1924, 0.032, 0.7267], ["B", 0.6371, 0.4267, 0.7213], ["O", 0.3691, 0.0461, 0.289], ["O", 0.1827, 0.8367, 0.8083], ["B", 0.1299, 0.5665, 0.3593], ["O", 0.536, 0.4611, 0.3585], ["B", 0.4079, 0.4308, 0.3758], ["N", 0.7067, 0.6918, 0.3992], ["O", 0.1263, 0.3373, 0.5282], ["O", 0.4066, 0.5407, 0.4006], ["O", 0.0494, 0.2983, 0.8097], ["N", 0.6878, 0.5263, 0.2366], ["B", 0.4459, 0.8573, 0.8682], ["N", 0.5391, 0.3943, 0.6022], ["N", 0.4575, 0.4839, 0.2645], ["N", 0.3643, 0.6773, 0.6384], ["O", 0.4354, 0.9143, 0.6076], ["N", 0.7308, 0.746, 0.8602], ["B", 0.3761, 0.2057, 0.7205], ["O", 0.1815, 0.5234, 0.5818], ["O", 0.9482, 0.6431, 0.2174], ["H", 0.3731, 0.7401, 0.2516], ["H", 0.5286, 0.7566, 0.2434], ["H", 0.4406, 0.9781, 0.2113], ["H", 0.0552, 0.3526, 0.223], ["H", 0.8559, 0.5472, 0.8866], ["H", 0.4215, 0.3177, 0.9204], ["H", 0.1436, 0.0059, 0.9011], ["H", 0.6517, 0.9527, 0.8904]]}, "definitions": "The barrier for holes is the channel's valence edge less the insulator's, and that for electrons is the insulator's conduction edge less the channel's. By our own rule, the glass's valence edge passes over one filled level for every 20 anions, which in oxides usually puts it 0.2 to 0.7 eV under the highest, and with nitrogen can put it further. Its conduction edge passes over up to as many empty levels that are spread over fewer than ten atoms.", "run_times": ["r²SCAN and HSE06 on the channel in our DFT code, 2 runs (3 to 12 atoms): 22 to 28 s each on 16 vCPUs (AMD EPYC, Intel Xeon).", "melt, quench and vibrations of the glass with PET-MAD, 6 runs (143 atoms): 3,389 to 4,560 s each on 4 vCPUs (AMD EPYC).", "r²SCAN relaxation of the glass in our DFT code, 6 runs (143 atoms): 222 to 706 s each on 16 vCPUs (AMD EPYC).", "levels of the glass in our DFT code, once with HSE06 and twice with dielectric-dependent PBE0, 6 runs (143 atoms): 237 to 457 s each on 16 vCPUs (AMD EPYC, Intel Xeon).", "melt and quench of the film with PET-MAD, 16 runs (174 atoms): 1,191 to 3,802 s each on 4 vCPUs (AMD EPYC, Intel Xeon).", "relaxation of the sheet on the film with PET-MAD and D3, 16 runs (210 atoms): 469 to 1,260 s each on 4 vCPUs (AMD EPYC).", "r²SCAN+rVV10 relaxation of the stack in our DFT code, 16 runs (210 atoms): 71 to 200 s each on 16 vCPUs (AMD EPYC, Intel Xeon)."]}